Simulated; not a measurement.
{"formula": "NaCaHgSb", "space_group": "F-43m", "property": "spin–orbit splittings at the band edges", "method": {"name": "r²SCAN with spin–orbit coupling", "program": "dft", "known_error": "In our tests on 11 semiconductors with no atom heavier than tellurium, r²SCAN's split-off energies were typically 5% under the measured ones (in Carrier and Wei, arXiv:cond-mat/0403409), while its gaps are usually too narrow, and its spin splittings have had only one test against measurement (Sakano et al., arXiv:1205.3005)."}, "notes": ["The bands, and so the gap, were made self-consistent with spin–orbit coupling, with no atom moved.", "The remaining notes are on the crystal's structure and ground state.", "Without spin–orbit coupling, a narrow gap in r²SCAN+rVV10 of a compound of Sb, Te, Hg or Tl can be too wide as well as too narrow.", "With spin–orbit coupling a gap in r²SCAN+rVV10 is usually too narrow, so it needn't be nearer the real one than the gap without."], "caution": "Some of these results are doubtful; see the notes after them.", "structure": {"cell": {"a": 7.511}, "sites": [["Na", "4a", 0, 0, 0], ["Ca", "4b", 0.5, 0.5, 0.5], ["Hg", "4c", 0.25, 0.25, 0.25], ["Sb", "4d", 0.75, 0.75, 0.75]], "relaxed_in": "r²SCAN+rVV10", "starting_structure": "a calculated one from the Open Quantum Materials Database"}, "values": {"r²SCAN_gap_without_the_coupling_eV": 0.73, "r²SCAN_gap_with_the_coupling_eV": 0.45, "valence_top_at": "L", "conduction_bottom_at": "L", "valence_spin_splitting_meV": 0, "valence_spin_splitting_coefficient_α_eV_Å": 0.31, "conduction_spin_splitting_meV": 0, "conduction_spin_splitting_coefficient_α_eV_Å": 0.23}, "ground_state": {"method": "r²SCAN+rVV10", "program": "dft", "energy_above_hull_meV_per_atom": 4, "magnetic_order": "none"}, "notes_on_the_results": {"notes": ["Without the coupling, the conduction edge at L has three levels within 457 meV. With it, the second pair of levels there lies 632 meV higher than the first, and the third 921 meV higher. The closest fit to one threefold level has a split-off energy of 665 meV. That doesn't count as a value, since levels so far apart may be unrelated, and fit by chance.", "Without the coupling, the valence edge isn't a threefold level that lies clear of the other bands, so it gets no split-off energy.", "Spins at the valence edge: the band's two branches lie within 1 meV of each other. Near L they part by 2αk, with a linear coefficient α of 0.31 eV Å across [1 1 1] and next to nothing along it. The spins circle round the point at right angles to k, in Rashba's pattern. Their component along any one axis makes up at most 50% of their squared length, with each direction of k weighted by its splitting squared. The points that are equivalent to it, or nearly, have other axes, and over them all the share is 33%. Rashba's pattern makes up 100% of the spins' squared length, with the same weights.", "Spins at the conduction edge: the band's two branches lie within 1 meV of each other. Near L they part by 2αk, with a linear coefficient α of 0.23 eV Å across [1 1 1] and next to nothing along it. The spins circle round the point at right angles to k, in Rashba's pattern. Their component along any one axis makes up at most 50% of their squared length, with each direction of k weighted by its splitting squared. The points that are equivalent to it, or nearly, have other axes, and over them all the share is 33%. Rashba's pattern makes up 100% of the spins' squared length, with the same weights."]}, "run_times": {"this_property": ["r²SCAN single point, 2 runs (4 atoms): 6 s (7×7×7 k-mesh) and 7 s (5×5×5 k-mesh) on 4 vCPUs (Intel Xeon).", "r²SCAN single point with band energies, 2 runs (4 atoms, 6×6×6 k-mesh): 7 s (bands at 15 k-points) and 16 s (bands at 46 k-points) on 4 vCPUs (Intel Xeon).", "r²SCAN+SOC single point with band energies (4 atoms, 5×5×5 k-mesh, with a search for the band edges over many further k-points): 5 s on 16 vCPUs (AMD EPYC).", "Together these used 3.7 vCPU-minutes."]}}